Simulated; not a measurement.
{"formula": "Ag3SbF12", "space_group": "P-1", "property": "lattice thermal conductivity", "of": {"temperature_K": 300}, "method": {"name": "the phonons' Boltzmann equation with three-phonon, four-phonon and isotope scattering but none by spins, and wave-like tunnelling between branches, on forces from r²SCAN", "program": "The DFT code, phono3py 4.13 and FourPhonon 1.3, with our own scripts for the force constants", "known_error": "In our tests near 300 K, some in PBEsol, crystals that were too anharmonic for this method or had imaginary modes came out at 0.3 to 4 times the measured value."}, "notes": ["The crystal is taken as perfectly ordered, and any mixing of its elements on one kind of site, as in a solid solution, would usually lower the conductivity, and greatly if their masses differ widely.", "The forces are those of the ferrimagnetic state that was calculated, at 0 K. Heat that the spins carry is left out, and so is their scattering of phonons. That scattering would lower the lattice's part, above all where the spins are disordered. In our test at 300 K, MnF₂, MnO and MnTe, and NiO and Fe₂O₃ with a U, came out at 0.7 to 1.4 times their measured conductivities, but Cr₂O₃ at 3.4 times.", "An element's sites are numbered in the order in which the structure lists them.", "Wavevectors q are in the reciprocal axes of the conventional cell.", "The values leave out spin–orbit coupling.", "The remaining notes are on the crystal's structure and ground state.", "r²SCAN can choose the wrong magnetic order, or give one to a crystal that really has none."], "caution": "Some of these results are doubtful; see the notes after them.", "values": {"conductivity_W_per_m_K": null}, "structure": {"cell": {"a": 5.321, "b": 5.751, "c": 7.857, "alpha": 80.23, "beta": 84.71, "gamma": 87.17}, "sites": [["Ag", "1a", 0, 0, 0], ["Ag", "1b", 0, 0, 0.5], ["Ag", "1e", 0.5, 0.5, 0], ["Sb", "1h", 0.5, 0.5, 0.5], ["F", "2i", 0.1045, 0.0048, 0.7432], ["F", "2i", 0.186, 0.6654, 0.0718], ["F", "2i", 0.2332, 0.3583, 0.414], ["F", "2i", 0.336, 0.2019, 0.0571], ["F", "2i", 0.2991, 0.5129, 0.708], ["F", "2i", 0.3686, 0.8062, 0.4087]], "relaxed_in": "r²SCAN", "starting_structure": "a guess, made by putting other elements into another crystal's structure, and relaxing or resizing it with learned potentials"}, "ground_state": {"method": "r²SCAN", "program": "dft", "energy_above_hull_meV_per_atom": 2, "magnetic_order": "ferrimagnetic"}, "notes_on_the_results": {"notes": ["The conductivity isn't settled, since at 300 K the calculated widths of its phonons are on average 8.2% of their frequencies, and we trust this perturbation theory only up to 8%. Without four-phonon scattering, whose calculated rates are unsure once they are so high, the mean width would be 4.9%. The fitted force constants give no imaginary phonon.", "The solution itself came to 1.20 W/(m K), as a mean over directions. That and the figures below may be far off, and count as no values. In our tests, crystals that were too anharmonic mostly came out at 0.4 to 0.9 times their measured conductivities, but CuI at 4 times. The force constants were fitted to the forces in 142 randomly displaced supercells, without the long-range forces of Born charges, for which the crystal's gap in r²SCAN is too narrow.", "By direction, the solution came to 1.08 W/(m K) along a, 1.14 along b and 1.45 along c, and its principal values are 0.90, 1.19 and 1.50. The lowest lies 46° from the normal to a and c.", "The heat capacity is 2.39 MJ/(m³ K). In displacements as large as classical thermal motion's, the cubic forces are 21% of the harmonic ones. The strongest bonds set that figure, which says little of a loosely held atom. Over all the modes, most of which carry little heat, the phonons' widths are on average 8.2% of their frequencies, and would be 4.9% without four-phonon scattering. Four-phonon collisions make 30% of the scattering of those that carry the heat.", "Half of the heat is carried by phonons below 41 cm⁻¹, and nine tenths below 438, in a spectrum that reaches 672 and whose widest gap runs from 630 to 671. Half is carried by free paths of over 2.9 nm, in modes that hold 3.3% of the heat capacity. Half is carried by phonons that are faster than 1.7 km/s, and half by those that live longer than 1.8 ps. These medians follow whichever modes still carry the heat, so more scattering can raise them.", "By frequency, in steps of 50 cm⁻¹ from zero, the shares of the heat are 58, 11, 5, 4, 3, 2, 1, 4, 6 and 4%, with 2% above 500. By branch, counted from the lowest at each wavevector, the first 6 carry 22, 21, 12, 4, 3 and 1%, and the other 42 together 36%.", "These are the 8 modes with the largest shares of the heat on this mesh of 405 wavevectors, each with its number of equivalent wavevectors, its frequency, speed and lifetime, and their joint share: branch 2 at q = (0, 0, 1/5), ×2, 11 cm⁻¹, 1.8 km/s, 22 ps, 1.8%; branch 3 at q = (1/9, 0, 0), ×2, 19 cm⁻¹, 2.7 km/s, 11 ps, 1.6%; branch 1 at q = (0, 0, 1/5), ×2, 11 cm⁻¹, 1.4 km/s, 32 ps, 1.5%; branch 2 at q = (1/9, 0, 1/5), ×2, 20 cm⁻¹, 2.5 km/s, 9.5 ps, 1.2%; branch 3 at q = (0, 1/9, 0), ×2, 20 cm⁻¹, 3.0 km/s, 7.0 ps, 1.2%; branch 1 at q = (1/9, 0, 0), ×2, 6 cm⁻¹, 1.4 km/s, 28 ps, 1.1%; branch 2 at q = (0, 1/9, 0), ×2, 13 cm⁻¹, 2.3 km/s, 9.0 ps, 0.9%; branch 2 at q = (1/9, 0, −1/5), ×2, 25 cm⁻¹, 2.5 km/s, 7.2 ps, 0.8%. The modes nearest Γ also stand for the longer waves that the mesh misses, so their shares, and those of the lowest frequencies, depend on the mesh. The four-phonon rates are sampled at random, so the lifetime and share of a mode that is scattered mostly that way can be far off.", "It would be 38% higher without four-phonon scattering, the same with one isotope of each element, and 4% lower by relaxation times, which treat every collision as resisting the flow. Tunnelling between modes gives 34% of it, or 0.41 W/(m K), which is left out of the shares of the heat above. Our own correction for the longest sound waves, which phono3py's mesh samples poorly, gives 6% of the conductivity. In grains of 100 nm, whose walls scatter every phonon, it is 1.14 W/(m K), or 95% as much. That includes 0.41 W/(m K) of tunnelling, which was calculated again with the walls' scattering added to the modes' widths. Of the heat in those grains, tunnelling aside, half is carried below 44 cm⁻¹ and nine tenths below 441, and the lowest three branches carry 52%. With tunnelling, the conductivity within such a grain is 1.02 W/(m K) along a, 1.08 along b and 1.39 along c. Tunnelling isn't calculated again for the mean values without four-phonon scattering and with one isotope of each element, but is held at 0.41 W/(m K).", "By the fitted force constants, the lowest optical mode at Γ is 43 cm⁻¹, with 47% of its kinetic energy on Ag (22% on Ag3 and 15% on Ag1), 32% on F and 21% on Sb; and the lowest mode of the waves that double the cell, at q = (0, 0, 1/2), is 23 cm⁻¹, with 37% of its kinetic energy on F, 33% on Sb and 30% on Ag (30% on Ag2). Under 40 cm⁻¹ the fit can be off by tens of cm⁻¹, and can hide a weak instability. A mode can be low because its atoms are heavy, so these shares needn't show which atom is held most loosely.", "At 300 K its phonons are strongly damped. Heat then also shifts their frequencies, which is left out, and can change the value by a third or more.", "A separate calculation of its harmonic spectrum, by frozen waves, found no imaginary mode at its own wavevectors.", "The remaining notes are on the crystal's structure and ground state.", "Its opposed Ag moments are equal, as in an antiferromagnet, and it counts as ferrimagnetic only because no symmetry relates their sites.", "Without a U, the gap in r²SCAN of a compound with moments on an open d shell can be several times too narrow."]}, "run_times": {"this_property": ["Drawing of randomly displaced supercells: 3 s on 4 vCPUs (AMD EPYC).", "r²SCAN single point, 146 runs (spin-polarised): from 35 s (48 atoms, 24 k-points) to 2.9 min (80 atoms, 48 k-points) on 16 vCPUs, summing to 2.9 h.", "phono3py and FourPhonon, phonon Boltzmann transport with three-phonon scattering and randomly sampled four-phonon processes, after a fit of force constants to given forces (16 atoms, 405 three-phonon q-points): 11 min on 16 vCPUs (Intel Xeon).", "Together these used 49 vCPU-hours."]}}